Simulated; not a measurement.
{"formula": "Pr12Pt7In", "space_group": "I4/mcm", "property": "relaxed structure and formation energy", "method": {"name": "r²SCAN", "program": "our DFT code", "known_error": "On compounds of trivalent lanthanides with 4f in the core in our tests, it missed measured volumes by 1.5% and five formation enthalpies by 0.1 eV per atom on average. Its competing phases and elements may have used any of our builds. Put on one zero, their energies agreed within 0.13 meV per atom in nine of ten, but about one magnetic run in fifty ended in another state."}, "notes": ["A learned potential took the relaxation's first steps, and DFT finished it. No distortion of lower symmetry was looked for, except any that an order of spins or orbitals brings, so the crystal may be unstable against one.", "The values with spin–orbit coupling rest on a further run, with no atom moved. All the others leave it out. The coupling's change in the states at the Fermi level is from a coarse mesh of k-points, which in our tests left it up to 0.06 per eV per atom off.", "The hull is built from a list of measured and predicted phases of these elements, in the same method. Most of those were relaxed by a learned potential and then loosely by DFT, which in a few left the potential's cell as it was.", "The states at the Fermi level are averaged over about 0.1 eV.", "A label such as Pr1 counts that element's sites, in the structure's order.", "The formation energy is relative to double hcp Pr, fcc Pt and tetragonal In.", "Our list of phases has no other structure of this formula, so none was compared.", "Pr is calculated as trivalent, with its 4f electrons held in the core, so their moment and levels are left out. Its PAW file is pslibrary's, regenerated with an added f projector that was set by agreement with VASP.", "Holding 4f in the core leaves false steps in formation energy from one lanthanide to the next. The energy above the hull mostly cancels these steps. A frozen 4f shell overstates the lanthanides' contraction.", "Its values with spin–orbit coupling are our DFT code's without it, plus the changes that VASP finds in r²SCAN, since our DFT code can't add it with our PAW files that hold 4f electrons in the core."], "values": {"formation_energy_eV_per_atom": -0.955, "energy_above_hull_meV_per_atom": 0, "band_gap_eV": 0.0, "states_at_fermi_level_per_eV_per_atom": 0.74, "unenhanced_sommerfeld_coefficient_mJ_per_K2_per_mol_of_atoms": 1.73, "density_g_per_cm3": 9.68, "volume_Å3_per_atom": 27.21, "magnetic_order_without_4f_moments": "none", "formation_energy_with_spin_orbit_eV_per_atom": -0.947, "band_gap_with_spin_orbit_eV": 0.0, "states_at_fermi_level_with_spin_orbit_per_eV_per_atom": 0.65, "dimensions_of_bonding": 3, "is_polar": false, "nearest_neighbours_Å": {"Pr–Pt": 2.85, "Pr–In": 3.41}, "neighbours": {"Pr1": "4 Pt (2 at 2.94 and 2 at 3.14 Å) and 7 Pr (1 at 3.34, 2 at 3.62 and 4 at 3.68 Å)", "Pr2": "5 Pt (2 at 2.85, 1 at 3.42 and 2 at 3.73 Å, the nearest two 180° apart) and 10 Pr (2 at 3.62, 4 at 3.73 and 4 at 3.95 Å)", "Pr3": "5 Pt at 2.98 to 3.44 Å, 1 In at 3.41 Å and 8 Pr at 3.60 to 3.95 Å", "Pt1": "8 Pr at 3.11 Å and 2 In at 3.65 Å", "Pt2": "9 Pr (6 at 2.94 to 2.98 and 3 at 3.42 to 3.73 Å)", "Pt3": "8 Pr at 2.85 to 3.44 Å and 1 Pt at 3.05 Å", "In": "8 Pr at 3.41 Å and 2 Pt at 3.65 Å"}, "lowest_mixture_of_other_formulas": [{"formula": "Pr5Pt2In", "space_group": "I4/mcm", "share_of_atoms": 0.4, "formation_energy_eV_per_atom": -0.807, "structure_is_from": "Alexandria"}, {"formula": "Pr2Pt", "space_group": "Pnma", "share_of_atoms": 0.3, "formation_energy_eV_per_atom": -0.86, "structure_is_by_analogy": true}, {"formula": "PrPt", "space_group": "Pnma", "share_of_atoms": 0.3, "formation_energy_eV_per_atom": -1.211, "structure_is_from": "the Materials Project"}], "energy_above_that_mixture_meV_per_atom": -11}, "measured": ["Measured at an unlisted temperature: a = 11.976 Å and c = 14.478 Å (Journal of Solid State Chemistry 177, 17, 2004; COD 1533195). The relaxed volume is 4.8% larger. Only the cell is compared, since that entry's coordinates are uncertain.", "Measured: volume 25.96 Å³/atom (diffraction)."], "structure": {"cell": {"a": 12.212, "c": 14.598}, "sites": [["Pr", "8g", 0, 0.5, 0.1356], ["Pr", "8h", 0.1756, 0.6756, 0], ["Pr", "32m", 0.0732, 0.2079, 0.1431], ["Pt", "4a", 0, 0, 0.25], ["Pt", "8h", 0.3739, 0.8739, 0], ["Pt", "16l", 0.175, 0.675, 0.195], ["In", "4c", 0, 0, 0]], "relaxed_in": "r²SCAN", "before_relaxation": {"source": "a calculated one from the Materials Project", "space_group": "I4/mcm", "cell": {"a": 12.203, "c": 14.587}, "sites": [["Pr", "8g", 0, 0.5, 0.136], ["Pr", "8h", 0.1755, 0.6755, 0], ["Pr", "32m", 0.0731, 0.2081, 0.143], ["Pt", "4a", 0, 0, 0.25], ["Pt", "8h", 0.3742, 0.8742, 0], ["Pt", "16l", 0.1749, 0.6749, 0.195], ["In", "4c", 0, 0, 0]]}}, "notes_on_the_results": {"notes": ["The relaxed crystal is itself among the listed phases, one from the Materials Project, and the Materials Project or the COD lists a sample in its space group.", "No lower state came from starting with parallel or opposed spins."]}, "run_times": {"relaxation_and_ground_state": ["The learned potential PET-OMat, first guess at the structure, which DFT may not use (40 atoms): 8 s on 4 vCPUs (AMD EPYC).", "Our DFT code, r²SCAN single point (40 atoms, 2×2×2 k-mesh, spin-polarised): 1.7 min on 4 vCPUs (Intel Xeon).", "Our DFT code, r²SCAN single point, 14 runs: from 16 s (40 atoms, 32 k-points, light settings) to 1.7 min (80 atoms, 16 k-points, spin-polarised, light settings) on 16 vCPUs, summing to 9.9 min.", "Our DFT code, r²SCAN relaxation (40 atoms, 45 k-points, 7 steps): 22 s on 16 vCPUs (AMD EPYC).", "Our DFT code, r²SCAN single point with band energies (40 atoms, 75 k-points, bands at 37 k-points): 26 s on 16 vCPUs (AMD EPYC)."]}}